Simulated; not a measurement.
{"formula": "Sr2Pd15Bi2", "space_group": "R-3m", "property": "optical response and colour of a metal", "method": {"name": "r²SCAN", "program": "dft", "known_error": "In our tests on 21 metals, its reflectance near 633 nm missed the measured one by 4 percentage points in the median, but by 19 to 28 in copper, TiN and AuAl₂, and in an earlier test by 38 in VN."}, "notes": ["The spectrum is that of independent particles, without local fields or spin–orbit coupling. The free electrons' damping isn't calculated, but taken as 0.1 eV. The transitions between bands are smeared by 0.1 eV, and their lifetimes, which would smooth peaks and dips, are left out.", "A reflectance is a flat surface's at normal incidence, and the colour is that of its mirror reflection in daylight. They and ε are means over polarisations. The film is free-standing and has that mean ε, and the sunlight is AM1.5G. The sphere is far smaller than the wavelength, and a value for a range is a mean over photon energy.", "The lowest plasmon is taken as the first energy at which ε₁ rises through zero with an ε₂ under 2, or under 5 if that zero is sharp."], "structure": {"cell": {"a": 9.354, "c": 13.794}, "sites": [["Sr", "6c", 0, 0, 0.3559], ["Pd", "9d", 0.5, 0, 0.5], ["Pd", "18f", 0.3077, 0, 0], ["Pd", "18h", 0.1644, 0.8356, 0.4882], ["Bi", "6c", 0, 0, 0.1087]], "relaxed_in": "r²SCAN", "starting_structure": "a calculated one from the Alexandria database"}, "values": {"unscreened_plasma_energy_of_free_electrons_eV": 2.21, "least_unscreened_plasma_energy_over_polarisations_eV": 2.16, "polarisation_of_plasmon_and_onset": "none, as they are those of the mean ε", "lowest_plasmon_eV": null, "interband_onset_eV": null, "reflectance_percent": {"450 nm": 57, "550 nm": 60, "633 nm": 61, "650 nm": 62}, "permittivity_at_633_nm": {"ε1": -6.5, "ε2": 21}, "interband_ε2": {"0.5 eV": 88, "0.75 eV": 75, "1 eV": 53, "1.25 eV": 36, "1.5 eV": 29, "2 eV": 21, "3 eV": 12, "5 eV": 5.1}, "plasmonic_quality_−ε1/ε2_at_633_nm": 0.31, "colour_CIELAB": {"L*": 82, "a*": 0, "b*": 3, "C*": 3}, "sunlight_absorbed_by_an_opaque_piece_percent": 36, "daylight_through_a_10_nm_film_percent": 23, "width_of_hyperbolic_range_eV": 0.0, "absorption_of_a_small_sphere_in_water_um2_per_um3": {"400 to 700 nm": 16, "700 to 1350 nm": 4.2}, "mean_interband_ε2_from_800_to_2500_nm": 54}, "ground_state": {"method": "r²SCAN", "program": "dft", "energy_above_hull_meV_per_atom": 78, "magnetic_order": "none"}, "notes_on_the_results": {"notes": ["The free electrons' plasma energy is 2.21 eV (2.2 across c and 2.3 along c). The mean ε₁ first rises through zero at 0.51 eV, but with an ε₂ of 91 that is too damped to count as a plasmon. The mean ε has no plasmon up to 24 eV.", "The mean ε₂ of the transitions between bands is already over 1 at 0.3 eV, the lowest energy that is looked at, so no onset is given.", "The absorption of a small sphere of it in water has no strong, clear peak between 0.5 and 5 eV, but rises to 98 μm² per μm³ by 5 eV. The sphere's plasmon needs ε₁ near −3.5 and a small ε₂.", "From 7.12 eV to 7.50 eV, ε₁ is negative for one polarisation and positive for another, and that is the widest of several such stretches. But to count as hyperbolic it has to be larger in size than ε₂ in both, and no such range is 0.05 eV wide. Within that stretch it comes nearest at 7.29 eV, where ε is −0.32 + 2.3i across c and 0.33 + 2.3i along c."]}, "run_times": {"this_property": ["r²SCAN single point with independent-particle optics (19 atoms, 175 k-points, 348 bands, k·p interpolation between the k-points): 5.3 min on 4 vCPUs (Intel Xeon)."]}}